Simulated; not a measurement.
{"case": "Cd in place of Al, Ga or In at the interface of In₀.₅Al₀.₅As on In₀.₅Ga₀.₅As(001)", "method": "The results below are calculated by density functional theory, and not measured. Each follows the name of its functional. The learned potential PET-MAD relaxed 144 starting structures. From its lowest and displacements of the best, r²SCAN in our DFT code (PAW, 500 eV, Gaussian smearing of 0.1 eV) relaxed 23 to 0.02 eV/Å on a shifted 3×3 k-mesh, and gave the listed sites' values on 7×7. The cell keeps the clean superlattice's size. HSE06, also in our DFT code, ran on the whole cell at r²SCAN's structures. Its value is its difference from r²SCAN on 2×2, added to r²SCAN's. Taking that on 2×2 with another shift instead moves the energies and shifts that are given by up to 0.01 eV. For 4 of HSE06's sites our DFT code warned that a state with a gap or unpaired electrons might lie lower, which wasn't pursued. Band edges are the bulk crystal's in the same functional, placed in the cell by the potential at its atoms. For the lower density, only each region's lowest site, and any undistorted rival of a distorted one, were relaxed again by r²SCAN in a wider cell, with spin where they had it and values on 4×4. The meshes leave a change of under about 0.03 eV between the densities unresolved. A site has spin only where a moment is given. Nothing has spin–orbit coupling.", "check_against_measurements": "Eight partition energies, of B, P and As between Si or Ge and SiGe and of Be and Zn at junctions on GaAs and InP, were compared with values worked out from measured concentrations, after scaling to the measured alloy where that differed. r²SCAN had the preferred side right in all eight and missed them by 0.05 eV (root mean square), and HSE06 by 0.07 eV, against 0.12 eV for guessing no preference. Arsenic was tested only against Ge, and the values on Si are means over two ordered alloys, of which that with 25% Ge gave P no preference. No measurement tested the segregation energies to the interface itself, the shifts, the offsets, any interstitial, any other dopant or host, or any other sort of junction.", "numerical_checks": "In 13 cases at such junctions, r²SCAN single points in VASP came within 0.02 eV of our DFT code's for one segregation energy each and any shift, and a finer k-mesh moved those by up to 0.02 eV. A longer search found no lower site for that energy. In eight more, with Li, Na, Cu, Br, Tl, Pb, Sc and Cd, r²SCAN in VASP came within 0.03 eV.", "limits": "This is one ordered interface at 0 K, with one dopant atom in each cell. It has no steps, dislocations, vacancies, clusters or second phases, which can dominate a real sample, and nothing tests whether so much of the dopant would dissolve.", "interface": "Calculated figures here are r²SCAN's, unless another method is named. The cell is a coherent (001) superlattice of 29 Å of In₀.₅Ga₀.₅As and 29 Å of In₀.₅Al₀.₅As, in the zinc-blende structure, at r²SCAN's lattice constant of In₀.₅Ga₀.₅As (a = 5.890 Å). The In₀.₅Al₀.₅As is stretched by 0.1% in the plane. The In₀.₅Ga₀.₅As is an ordered stand-in for the random alloy, in which every As has two In and two Ga neighbours. Its cations have the CuAu order, along an axis in the interface's plane. The In₀.₅Al₀.₅As is an ordered stand-in for the random alloy, in which every As has two In and two Al neighbours. Its cations have the CuAu order, along an axis in the interface's plane. The two crystals share a plane of As at each interface, which is counted with the crystal below it. The atoms and the period were relaxed in r²SCAN from the ideal lattice's sites. No intermixed or stepped interface was tried, and there are no dislocations.", "definitions": "The segregation energy is that of the cell with Cd on the lowest site found at the interface, less that with it on the lowest found in one side's interior, both in place of Al, Ga or In. It is negative where the dopant prefers the interface, which reaches from about 4.6 Å under the boundary to 3.7 Å over it. The boundary is the height at which In₀.₅Ga₀.₅As, below, meets In₀.₅Al₀.₅As. The energies in sites count from that lowest site at the interface. Every cell is neutral and has one dopant, so in an interior too the dopants form a sheet. Its carriers can pass to the other side, 1 to 2 nm away, so that reference isn't a bulk crystal's at a set Fermi level. The shift is the rise that the dopant gives to the bands of In₀.₅Al₀.₅As against those of In₀.₅Ga₀.₅As, from the electrostatic potential at each side's deep atoms, followed along its slope to the boundary. Only one of the cell's two interfaces is doped. An offset is the edge of In₀.₅Al₀.₅As less that of In₀.₅Ga₀.₅As. Sites that replace different atoms are compared at the chemical potentials that the crystals InAs, GaAs and AlAs set. It wasn't tried in place of As or as an interstitial, where it may lie lower.", "dopant_density_in_1e14_per_cm2": 1.44, "segregation_energy_eV": {"from the interior of In₀.₅Ga₀.₅As": {"r2SCAN": 0.02, "HSE06": 0.02}, "from the interior of In₀.₅Al₀.₅As": {"r2SCAN": -0.11, "HSE06": -0.11}}, "band_offset_shift_eV": {"r2SCAN": null, "HSE06": null}, "lowest_site_at_the_interface": {"relaxed_in": "r2SCAN", "place": "the fourth atomic layer of In₀.₅Ga₀.₅As", "sort": "in place of Ga", "height_over_the_boundary_A": -4.4, "neighbours": "4 As at 2.61 to 2.62 Å", "replaces_atom": 67}, "partition_energy_eV": {"inside In₀.₅Al₀.₅As less inside In₀.₅Ga₀.₅As": {"r2SCAN": 0.14, "HSE06": 0.13}}, "band_offsets_eV": {"r2SCAN": {"clean": {"valence": -0.21, "conduction": 0.67}}, "HSE06": {"clean": {"valence": -0.21, "conduction": 0.61}}}, "at_a_lower_density_in_r2SCAN": {"dopant_density_in_1e14_per_cm2": 0.72, "segregation_energy_eV": {"from the interior of In₀.₅Ga₀.₅As": 0.04, "from the interior of In₀.₅Al₀.₅As": -0.14}, "band_offset_shift_eV": null, "neighbours_at_the_interface": "4 As at 2.62 to 2.63 Å"}, "sites": [{"relaxed_in": "r2SCAN", "place": "the interior of In₀.₅Ga₀.₅As", "sort": "in place of In", "height_over_the_boundary_A": -16.2, "neighbours": "4 As at 2.60 Å", "replaces_atom": 33, "counts_as_the_interface": false, "energy_eV": {"r2SCAN": 0.1}}, {"relaxed_in": "r2SCAN", "place": "the interior of In₀.₅Ga₀.₅As", "sort": "in place of Ga", "height_over_the_boundary_A": -16.2, "neighbours": "4 As at 2.61 to 2.62 Å", "replaces_atom": 35, "counts_as_the_interface": false, "energy_eV": {"r2SCAN": -0.02, "HSE06": -0.02}}, {"relaxed_in": "r2SCAN", "place": "the eighth atomic layer of In₀.₅Ga₀.₅As", "sort": "in place of Ga", "height_over_the_boundary_A": -10.3, "neighbours": "4 As at 2.62 Å", "replaces_atom": 51, "counts_as_the_interface": false, "energy_eV": {"r2SCAN": -0.02}}, {"relaxed_in": "r2SCAN", "place": "the fourth atomic layer of In₀.₅Ga₀.₅As", "sort": "in place of Ga", "height_over_the_boundary_A": -4.4, "neighbours": "4 As at 2.61 to 2.62 Å", "replaces_atom": 67, "counts_as_the_interface": true, "energy_eV": {"r2SCAN": 0.0, "HSE06": 0.0}, "band_offset_shift_eV": {"r2SCAN": null, "HSE06": null}}, {"relaxed_in": "r2SCAN", "place": "the fourth atomic layer of In₀.₅Ga₀.₅As", "sort": "in place of In", "height_over_the_boundary_A": -4.4, "neighbours": "4 As at 2.60 to 2.61 Å", "replaces_atom": 65, "counts_as_the_interface": true, "energy_eV": {"r2SCAN": 0.12}, "band_offset_shift_eV": {"r2SCAN": null}}, {"relaxed_in": "r2SCAN", "place": "the second atomic layer of In₀.₅Ga₀.₅As", "sort": "in place of Ga", "height_over_the_boundary_A": -1.5, "neighbours": "4 As at 2.61 to 2.62 Å", "replaces_atom": 75, "counts_as_the_interface": true, "energy_eV": {"r2SCAN": 0.01, "HSE06": 0.01}, "band_offset_shift_eV": {"r2SCAN": null, "HSE06": null}}, {"relaxed_in": "r2SCAN", "place": "the first atomic layer of In₀.₅Al₀.₅As", "sort": "in place of Al", "height_over_the_boundary_A": 1.5, "neighbours": "4 As at 2.61 to 2.63 Å", "replaces_atom": 83, "counts_as_the_interface": true, "energy_eV": {"r2SCAN": 0.05}, "band_offset_shift_eV": {"r2SCAN": null}}, {"relaxed_in": "r2SCAN", "place": "the interior of In₀.₅Al₀.₅As", "sort": "in place of Al", "height_over_the_boundary_A": 13.2, "neighbours": "4 As at 2.62 Å", "replaces_atom": 115, "counts_as_the_interface": false, "energy_eV": {"r2SCAN": 0.11, "HSE06": 0.11}}, {"relaxed_in": "r2SCAN", "place": "the interior of In₀.₅Al₀.₅As", "sort": "in place of In", "height_over_the_boundary_A": 13.2, "neighbours": "4 As at 2.62 Å", "replaces_atom": 113, "counts_as_the_interface": false, "energy_eV": {"r2SCAN": 0.22}}], "change_in_an_electrons_potential_energy": {"about": "In r²SCAN, with the dopant on that lowest site: the median over the other atoms in slices of 4 Å, against the deep atoms of In₀.₅Ga₀.₅As.", "height_over_the_boundary_A": [-26, -22, -18, -14, -10, -6, -2, 1, 6, 10, 14, 18, 22, 26, 29], "eV": [-0.03, -0.03, -0.02, 0.0, 0.04, 0.13, 0.17, 0.11, 0.08, 0.05, 0.03, 0.01, 0.0, -0.02, -0.03]}, "why_null": ["For r²SCAN's shift, HSE06's shift, the lower density's shift and a shift in sites: the doped cell has a partly filled band or bent bands, so that the shift depends on where it's read."], "structures": {"about": "Cartesian positions in Å, both relaxed in r²SCAN. The doped one has the lowest site at the interface, and began from PET-MAD's relaxed structure. Atoms count from 1.", "cell": [[8.3297, 0.0, 0.0], [0.0, 8.3297, 0.0], [0.0, 0.0, 58.8056]], "boundary_z": 28.64, "clean": ["In -0.001 0.000 0.704", "In 4.164 4.165 0.704", "Ga 4.164 0.000 0.711", "Ga -0.001 4.165 0.711", "As 2.163 -0.084 2.178", "As 6.328 4.081 2.178", "As 6.165 0.085 2.178", "As 2.000 4.249 2.178", "In 2.082 2.082 3.646", "In 6.247 6.247 3.646", "Ga 2.082 6.247 3.648", "Ga 6.247 2.082 3.648", "As 4.247 1.999 5.118", "As 0.082 6.164 5.118", "As 4.082 6.330 5.118", "As -0.083 2.166 5.118", "In -0.001 0.000 6.588", "In 4.164 4.165 6.588", "Ga 4.164 0.000 6.588", "Ga -0.001 4.165 6.588", "As 2.165 -0.083 8.059", "As 6.330 4.082 8.059", "As 6.164 0.083 8.059", "As 1.999 4.248 8.059", "In 2.082 2.082 9.529", "In 6.247 6.247 9.529", "Ga 2.082 6.247 9.529", "Ga 6.247 2.082 9.529", "As 4.247 1.999 11.000", "As 0.082 6.164 11.000", "As 4.081 6.330 11.000", "As -0.084 2.165 11.000", "In 0.000 0.000 12.470", "In 4.164 4.165 12.470", "Ga 4.164 0.000 12.470", "Ga -0.001 4.165 12.470", "As 2.165 -0.083 13.941", "As 6.330 4.082 13.941", "As 6.164 0.083 13.941", "As 1.999 4.248 13.941", "In 2.082 2.082 15.411", "In 6.247 6.247 15.411", "Ga 2.082 6.247 15.411", "Ga 6.247 2.082 15.411", "As 4.247 1.999 16.882", "As 0.082 6.164 16.882", "As 4.081 6.330 16.882", "As -0.084 2.165 16.882", "In -0.001 0.000 18.353", "In 4.164 4.165 18.353", "Ga 4.164 0.000 18.352", "Ga -0.001 4.165 18.352", "As 2.165 -0.083 19.823", "As 6.330 4.082 19.823", "As 6.164 0.083 19.823", "As 1.999 4.248 19.823", "In 2.082 2.083 21.294", "In 6.247 6.247 21.294", "Ga 2.082 6.247 21.293", "Ga 6.247 2.082 21.293", "As 4.248 2.000 22.764", "As 0.083 6.165 22.764", "As 4.081 6.330 22.764", "As -0.084 2.165 22.764", "In -0.001 0.000 24.235", "In 4.164 4.165 24.235", "Ga 4.164 0.000 24.233", "Ga -0.001 4.165 24.233", "As 2.166 -0.081 25.704", "As 6.331 4.083 25.704", "As 6.162 0.082 25.704", "As 1.997 4.246 25.704", "In 2.082 2.083 27.178", "In 6.247 6.247 27.178", "Ga 2.082 6.247 27.171", "Ga 6.247 2.082 27.170", "As 4.251 1.997 28.646", "As 0.086 6.162 28.646", "As 4.077 6.333 28.646", "As -0.088 2.168 28.646", "In -0.001 0.000 30.116", "In 4.164 4.165 30.116", "Al 4.164 0.000 30.113", "Al -0.001 4.165 30.113", "As 2.172 -0.088 31.584", "As 6.337 4.077 31.584", "As 6.156 0.088 31.584", "As 1.992 4.253 31.585", "In 2.082 2.082 33.056", "In 6.247 6.247 33.056", "Al 2.082 6.247 33.054", "Al 6.247 2.082 33.054", "As 4.254 1.994 34.525", "As 0.089 6.158 34.525", "As 4.074 6.337 34.525", "As -0.091 2.172 34.525", "In -0.001 0.000 35.995", "In 4.164 4.165 35.995", "Al 4.164 0.000 35.994", "Al -0.001 4.165 35.994", "As 2.171 -0.089 37.464", "As 6.336 4.076 37.464", "As 6.157 0.089 37.465", "As 1.992 4.254 37.465", "In 2.082 2.083 38.934", "In 6.247 6.247 38.934", "Al 2.082 6.248 38.934", "Al 6.247 2.083 38.934", "As 4.254 1.994 40.404", "As 0.089 6.158 40.404", "As 4.075 6.337 40.404", "As -0.090 2.172 40.404", "In -0.001 0.000 41.874", "In 4.164 4.165 41.874", "Al 4.164 0.000 41.874", "Al -0.001 4.165 41.874", "As 2.171 -0.089 43.344", "As 6.336 4.076 43.344", "As 6.157 0.090 43.344", "As 1.993 4.254 43.344", "In 2.082 2.083 44.813", "In 6.247 6.248 44.813", "Al 2.082 6.248 44.814", "Al 6.247 2.083 44.814", "As 4.253 1.993 46.283", "As 0.089 6.158 46.283", "As 4.075 6.337 46.283", "As -0.090 2.172 46.283", "In -0.001 0.000 47.753", "In 4.164 4.165 47.753", "Al 4.164 0.000 47.753", "Al -0.001 4.165 47.753", "As 2.171 -0.089 49.223", "As 6.336 4.076 49.223", "As 6.158 0.090 49.223", "As 1.993 4.255 49.223", "In 2.082 2.083 50.692", "In 6.247 6.248 50.692", "Al 2.082 6.248 50.693", "Al 6.247 2.083 50.693", "As 4.253 1.993 52.163", "As 0.088 6.158 52.163", "As 4.075 6.337 52.163", "As -0.090 2.172 52.163", "In -0.001 0.000 53.631", "In 4.164 4.165 53.631", "Al 4.164 0.000 53.634", "Al -0.001 4.165 53.634", "As 2.170 -0.090 55.103", "As 6.334 4.075 55.103", "As 6.159 0.090 55.103", "As 1.994 4.255 55.103", "In 2.082 2.083 56.571", "In 6.247 6.248 56.571", "Al 2.082 6.248 56.575", "Al 6.247 2.083 56.575", "As 4.250 1.996 58.042", "As 0.085 6.160 58.042", "As 4.079 6.334 58.042", "As -0.086 2.170 58.042"], "doped": ["In 0.017 0.022 0.716", "In 4.181 4.187 0.716", "Ga 4.182 0.022 0.723", "Ga 0.017 4.187 0.724", "As 2.181 -0.063 2.188", "As 6.345 4.102 2.189", "As 6.182 0.106 2.188", "As 2.018 4.271 2.189", "In 2.099 2.104 3.654", "In 6.263 6.269 3.654", "Ga 2.099 6.269 3.656", "Ga 6.263 2.104 3.656", "As 4.264 2.021 5.125", "As 0.099 6.186 5.123", "As 4.099 6.353 5.125", "As -0.066 2.187 5.123", "In 0.016 0.022 6.591", "In 4.181 4.187 6.592", "Ga 4.181 0.022 6.593", "Ga 0.016 4.187 6.589", "As 2.181 -0.061 8.061", "As 6.348 4.104 8.059", "As 6.181 0.105 8.061", "As 2.014 4.270 8.059", "In 2.097 2.105 9.528", "In 6.265 6.268 9.529", "Ga 2.097 6.268 9.528", "Ga 6.265 2.106 9.528", "As 4.265 2.024 10.992", "As 0.100 6.185 10.999", "As 4.097 6.349 10.992", "As -0.068 2.188 10.999", "In 0.016 0.022 12.468", "In 4.181 4.187 12.467", "Ga 4.181 0.022 12.454", "Ga 0.016 4.187 12.472", "As 2.189 -0.059 13.924", "As 6.344 4.104 13.937", "As 6.173 0.103 13.924", "As 2.018 4.270 13.937", "In 2.107 2.100 15.404", "In 6.255 6.274 15.404", "Ga 2.107 6.277 15.400", "Ga 6.255 2.097 15.400", "As 4.265 2.018 16.879", "As 0.103 6.205 16.848", "As 4.097 6.356 16.879", "As -0.070 2.169 16.848", "In 0.016 0.022 18.356", "In 4.181 4.187 18.355", "Ga 4.181 0.022 18.365", "Ga 0.016 4.187 18.279", "As 2.177 -0.065 19.826", "As 6.384 4.120 19.760", "As 6.185 0.109 19.826", "As 1.978 4.254 19.760", "In 2.108 2.124 21.286", "In 6.254 6.250 21.286", "Ga 2.071 6.222 21.262", "Ga 6.292 2.151 21.263", "As 4.303 2.106 22.669", "As 0.087 6.194 22.775", "As 4.060 6.267 22.669", "As -0.053 2.181 22.775", "In 0.018 0.023 24.292", "In 4.182 4.187 24.227", "Cd 4.183 0.021 24.249", "Ga 0.017 4.188 24.254", "As 2.106 -0.096 25.832", "As 6.344 4.120 25.732", "As 6.260 0.143 25.832", "As 2.019 4.256 25.731", "In 2.081 2.094 27.228", "In 6.283 6.283 27.228", "Ga 2.053 6.245 27.242", "Ga 6.312 2.131 27.243", "As 4.275 2.025 28.682", "As 0.089 6.149 28.746", "As 4.090 6.351 28.682", "As -0.053 2.227 28.747", "In 0.018 0.023 30.158", "In 4.183 4.188 30.155", "Al 4.182 0.023 30.144", "Al 0.017 4.188 30.228", "As 2.194 -0.066 31.630", "As 6.335 4.097 31.661", "As 6.171 0.111 31.630", "As 2.030 4.279 31.660", "In 2.105 2.098 33.107", "In 6.260 6.278 33.107", "Al 2.107 6.279 33.110", "Al 6.258 2.097 33.109", "As 4.271 2.010 34.585", "As 0.107 6.184 34.573", "As 4.094 6.366 34.585", "As -0.071 2.192 34.573", "In 0.018 0.023 36.042", "In 4.183 4.188 36.041", "Al 4.183 0.023 36.055", "Al 0.018 4.188 36.038", "As 2.186 -0.067 37.517", "As 6.355 4.098 37.510", "As 6.179 0.112 37.517", "As 2.010 4.277 37.510", "In 2.099 2.107 38.979", "In 6.266 6.268 38.979", "Al 2.099 6.268 38.980", "Al 6.266 2.107 38.980", "As 4.271 2.016 40.447", "As 0.107 6.179 40.450", "As 4.094 6.358 40.447", "As -0.071 2.196 40.450", "In 0.018 0.022 41.914", "In 4.183 4.187 41.914", "Al 4.183 0.022 41.914", "Al 0.018 4.187 41.917", "As 2.189 -0.068 43.382", "As 6.353 4.097 43.384", "As 6.176 0.112 43.382", "As 2.012 4.277 43.384", "In 2.100 2.104 44.849", "In 6.265 6.270 44.849", "Al 2.100 6.270 44.850", "Al 6.265 2.104 44.850", "As 4.271 2.015 46.318", "As 0.106 6.180 46.318", "As 4.093 6.359 46.318", "As -0.071 2.194 46.318", "In 0.017 0.022 47.784", "In 4.182 4.187 47.784", "Al 4.182 0.022 47.786", "Al 0.017 4.187 47.785", "As 2.189 -0.068 49.253", "As 6.354 4.097 49.253", "As 6.176 0.112 49.253", "As 2.011 4.276 49.253", "In 2.100 2.104 50.719", "In 6.264 6.269 50.719", "Al 2.100 6.269 50.720", "Al 6.265 2.104 50.720", "As 4.271 2.014 52.188", "As 0.106 6.179 52.188", "As 4.093 6.359 52.188", "As -0.072 2.194 52.188", "In 0.017 0.022 53.653", "In 4.182 4.187 53.653", "Al 4.182 0.022 53.656", "Al 0.017 4.187 53.656", "As 2.187 -0.069 55.123", "As 6.352 4.096 55.123", "As 6.177 0.112 55.124", "As 2.012 4.277 55.123", "In 2.099 2.104 56.588", "In 6.264 6.269 56.588", "Al 2.099 6.269 56.592", "Al 6.264 2.104 56.592", "As 4.267 2.017 58.057", "As 0.102 6.182 58.058", "As 4.096 6.356 58.057", "As -0.068 2.192 58.058"]}, "run_times": ["r²SCAN relaxation in our DFT code, 24 runs (160 atoms): 386 to 869 s each on 16 vCPUs (AMD EPYC, Intel Xeon).", "search of the dopant's sites with the learned potential PET-MAD (160 atoms): 317 s on 16 vCPUs (Intel Xeon).", "r²SCAN single point in our DFT code, 13 runs (2 to 160 atoms): 6 to 136 s each on 16 vCPUs (AMD EPYC, Intel Xeon).", "r²SCAN single point in our DFT code, 19 runs (160 atoms): 234 to 421 s each on 32 vCPUs (AMD EPYC).", "HSE06 single point in our DFT code, 10 runs (160 atoms): 182 to 275 s each on 32 vCPUs (AMD EPYC).", "HSE06 single point in our DFT code, 2 runs (2 atoms): 10 to 11 s each on 16 vCPUs (AMD EPYC).", "r²SCAN relaxation in our DFT code, 4 runs (320 atoms): 137 to 323 s each on 32 vCPUs (AMD EPYC).", "r²SCAN single point in our DFT code, 4 runs (320 atoms): 244 to 833 s each on 60 vCPUs (AMD EPYC, Intel Xeon).", "r²SCAN band edges of a bulk crystal in our DFT code, 4 runs (8 atoms): 7 to 19 s each on 16 vCPUs (AMD EPYC).", "HSE06 band edges of a bulk crystal in our DFT code, 2 runs (8 atoms): 29 to 33 s each on 16 vCPUs (AMD EPYC)."]}